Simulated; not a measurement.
{"formula": "In2Cr3O8", "space_group": "C2/m", "property": "magnetic moments under pressure", "method": {"name": "r²SCAN+U (U = 1 eV on Cr), from cells of slightly less and more volume with the shape and atoms relaxed, at 0 K", "program": "dft", "known_error": "In our tests of r²SCAN on three strongly magnetic metals, the net moment's fall with pressure was within 12% of the measured one in two of them, but three times too small in YFe₂, and in 29 crystals whose d ln m/d ln V was 1 or more, another meta-GGA found no magnetic order in half, and typically differed by a factor of two in the rest."}, "notes": ["The remaining notes are on the crystal's structure and ground state.", "r²SCAN+U can choose the wrong magnetic order, or give one to a crystal that really has none."], "caution": "The crystal's structure or ground state is in some doubt; see the notes after the results.", "structure": {"cell": {"a": 10.595, "b": 5.896, "c": 4.946, "beta": 110.06}, "sites": [["In", "4i", 0.2767, 0, 0.8383], ["Cr", "2a", 0, 0, 0], ["Cr", "4h", 0, 0.2578, 0.5], ["O", "4i", 0.1049, 0, 0.4177], ["O", "4i", 0.3988, 0, 0.5769], ["O", "8j", 0.1164, 0.2244, 0.9008]], "relaxed_in": "r²SCAN+U (U = 1 eV on Cr)", "starting_structure": "a calculated one from the Alexandria database"}, "values": {"log_moment_slope_with_log_volume": 0.36, "hydrostatic_bulk_modulus_GPa": 185}, "ground_state": {"method": "r²SCAN+U", "program": "dft", "energy_above_hull_meV_per_atom": 25, "magnetic_order": "antiferromagnetic", "kind_of_order_is_decided_in_this_method": false}, "notes_on_the_results": {"notes": ["With 2% less and more volume (steps of 0.02 in ln V), and the shape and atoms relaxed, in the same magnetic order, the pressure changes by +3.88 and −3.51 GPa, which is a bulk modulus of 185 GPa. Each 1% of volume changes a by 0.29%, b by 0.34% and c by 0.34%, and the angles too.", "The integral of the spin density's size, which is 0.67 μB per atom, changes by −0.73% when squeezed and by +0.71% when stretched, so d ln m/d ln V is 0.36.", "The remaining notes are on the crystal's structure and ground state.", "The magnetic order is undecided, since the lowest states are too close to rank with confidence.", "The crystal comes out as a metal with its U, which suits insulators: a U favours moments, and an order of charges or orbitals that would open a gap can be missed."]}, "run_times": {"this_property": ["r²SCAN+U relaxation in a fixed cell, 9 runs (26 atoms, 320 k-points, spin-polarised): from 68 s (3 steps) to 1.8 min (4 steps) on 16 vCPUs (AMD EPYC), summing to 14 min."]}}